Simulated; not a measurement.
{"molecule": "InMe3(C2H4)", "what": "The cross section and rate for the ionisation of (ethylene)trimethylindium by electrons, with its polarisability, in the gas", "formula": "C5H13In", "ligands": {"Me": "methyl", "C2H4": "ethylene"}, "about": "Each species is calculated as one molecule in vacuum, in its lowest form found. Molecules are chosen to fill series, and some have never been made.", "series": ["The ions of MMe3(C2H4), in the gas", "The ions of In(C2H4)X3, in the gas", "The ions of InMe3L (L neutral), in the gas"], "method": {"structure": "The lowest form found of the neutral, a singlet, from starts that the learned potential OrbMol-v2 proposed. It was relaxed in ωB97X-D3(BJ), in PySCF.", "cross_section": "The binary-encounter-Bethe (BEB) model of Kim and Rudd (Phys. Rev. A 50, 3954), a formula with no fitted constant, on the binding and kinetic energies of Hartree–Fock orbitals from PySCF 2.15.1. Those are in def2-TZVP. The level with the largest share (100%) of the orbital that ωB97X-D3(BJ)'s ion lacks is moved to ωB97M-V's vertical ionisation energy, as is any that lies above that, and the others keep Hartree–Fock's energies, which are often too deep. The rates depend strongly on those levels, so they're rougher than the peak. It's the total over all the ions that a collision gives, but leaves out excitation followed by autoionisation. Orbitals of like energies are listed together. Atoms beyond Ne have that basis uncontracted, and SBKJC core potentials, after Huo and Kim (Chem. Phys. Lett. 319, 576). Ionisation from those cores is left out.", "on_G₀W₀'s_levels": "The same sum, on ωB97X-D3(BJ)'s orbitals in that basis, with their binding energies from PySCF's G₀W₀ (density-fitted, by analytic continuation), and with no level moved. Each estimates a band of the photoelectron spectrum, without spin–orbit coupling, though beyond about 20 eV a real band often breaks up into satellites. Levels that DFT puts deeper than 40 eV only keep DFT's energies, and are marked so. A level's make-up is Löwdin's, in the free atoms' orbitals.", "dipole_and_polarisability": "ωB97M-V without its VV10 term, in PySCF, with all electrons in x2c-TZVPPall and diffuse functions. The polarisability is the electronic part alone, from the dipole in small static fields."}, "checks_against_measurements": ["On 13 measured peak cross sections of main-group molecules (etchants, CO2 and halides of Si, Ga, Ge and Sn), BEB on Hartree–Fock's levels is off by a mean of 1.54 Å² (20.6%), and it misses the limits that were set beforehand (20% in values, 50% in their differences, and 85% of those with the right sign). Its mean signed error is -9.8%, and its largest is 3.71 Å². Its differences between related molecules are 38% off, and 10 of the 11 that are clearly not zero have the right sign. On those 13, BEB on G₀W₀'s levels is off by 22.7%, and misses the limits too. On 7 more (alcohols, oxides of nitrogen and C2H2), which are too few to judge, the two are off by 12.5% and 20.6%, or 16.1% and 19.5% with a rough value for SiMe4.", "The rates, and the cross sections away from the peak, aren't checked.", "On 240 measured photoelectron bands up to 20 eV, of 50 small closed-shell molecules with no metal (matched in order), G₀W₀ is off by a mean of 0.24 eV (1.6%) and at most 1.0 eV, which passes the limit of 3% that was set beforehand. On 58 measured first bands of closed shells, many with heavy atoms, G₀W₀ is off by a mean of 0.15 eV (1.3%) and at most 0.5 eV, which passes the limit of 3% that was set beforehand. Radicals' aren't checked.", "On 16 measured polarisabilities (of hydrides, halides, three metallocenes and OsO4), ωB97M-V is off by a mean of 0.31 Å³ (3.6%), which passes the limit of 6% that was set beforehand, as do its trends. It had no case like this one, so this counts as unchecked."], "vertical_ionisation_energy_eV": {"ωB97M-V": 8.76, "PBE0-D3(BJ)": 8.49, "r²SCAN-D4": 8.33, "B2GP-PLYP-D3(BJ)": 8.64, "CCSD(T)": 8.77}, "Hartree–Fock_orbitals_[binding_eV,kinetic_eV,electrons]": [[9.4, 31.6, 4, "moved to the ionisation energy"], [10.9, 28.9, 2], [13.7, 22.8, 2], [14.1, 25.7, 10], [14.3, 24.3, 2], [14.7, 27.5, 2], [16.9, 34.5, 2], [18.3, 25.3, 2], [22.3, 34.1, 2], [24.0, 41.4, 6], [26.9, 115.6, 10], [29.1, 41.0, 2], [96.1, 89.6, 6], [143.4, 59.7, 2], [305.3, 435.9, 10]], "BEB_cross_section_Å²": {"10 eV": 0.459, "12 eV": 1.32, "15 eV": 3.02, "20 eV": 7.17, "30 eV": 12.9, "50 eV": 17.8, "70 eV": 18.8, "100 eV": 18.2, "200 eV": 14.5, "500 eV": 8.58, "1000 eV": 5.24}, "its_peak": {"eV": 73, "Å²": 18.8}, "BEB_rate_coefficient_for_Maxwellian_electrons_m³_per_s": {"kT = 2 eV": {"value": 6.7e-16, "with_the_methods'_highest_and_lowest_ionisation_energies": [6.7e-16, 8.5e-16]}, "kT = 3 eV": {"value": 4.6e-15, "with_the_methods'_highest_and_lowest_ionisation_energies": [4.6e-15, 5.4e-15]}, "kT = 5 eV": {"value": 2.7e-14, "with_the_methods'_highest_and_lowest_ionisation_energies": [2.7e-14, 2.9e-14]}, "kT = 10 eV": {"value": 1.3e-13, "with_the_methods'_highest_and_lowest_ionisation_energies": [1.3e-13, 1.4e-13]}}, "on_G₀W₀'s_levels": {"G₀W₀_levels_[binding_eV,kinetic_eV,electrons,make-up]": [[8.9, 32.8, 4, "77% C 2p"], [10.8, 30.8, 2, "87% C 2p"], [13.3, 25.6, 10, "59% C 2p, 32% H 1s"], [13.3, 26.6, 4, "57% C 2p, 40% H 1s"], [13.8, 27.0, 2, "53% C 2p, 43% H 1s"], [15.5, 35.0, 2, "70% C 2p, 25% H 1s"], [17.0, 25.8, 2, "66% C 2p, 28% H 1s"], [20.2, 35.4, 2, "36% H 1s, 34% C 2s"], [21.1, 46.8, 6, "42% C 2s, 35% H 1s"], [23.2, 119.7, 4, "98% In 4d"], [23.3, 105.5, 6, "85% In 4d"], [25.3, 41.4, 2, "64% C 2s, 21% H 1s"], [84.0, 89.9, 6, "100% In 4p", "DFT's"], [127.1, 60.5, 2, "98% In 4s", "DFT's"], [279.3, 435.5, 10, "99% C 1s", "DFT's"]], "BEB_cross_section_Å²": {"10 eV": 0.366, "12 eV": 1.2, "15 eV": 3.39, "20 eV": 7.92, "30 eV": 14.4, "50 eV": 19.5, "70 eV": 20.5, "100 eV": 19.8, "200 eV": 15.7, "500 eV": 9.29, "1000 eV": 5.66}, "its_peak": {"eV": 72, "Å²": 20.5}, "BEB_rate_coefficient_for_Maxwellian_electrons_m³_per_s": {"kT = 2 eV": 6.6e-16, "kT = 3 eV": 4.8e-15, "kT = 5 eV": 2.9e-14, "kT = 10 eV": 1.5e-13}, "agreement": "Its first level, at 8.93 eV, is 1% above ωB97M-V's vertical ionisation energy without its spin–orbit shift. Its peak is 9% above that on Hartree–Fock's levels, and its rate at kT = 3 eV is 4% above theirs."}, "in_ωB97M-V": {"dipole_moment_D": 1.74, "mean_polarisability_Å³": 15.6}, "atoms_in_ωB97X-D3(BJ)_Å": "In 0.000 0.000 0.000; C 0.033 2.155 -0.144; H -0.928 2.544 -0.517; H 0.834 2.507 -0.813; H 0.205 2.606 0.847; C 1.815 -1.136 -0.281; H 2.496 -0.652 -0.998; H 1.598 -2.156 -0.638; H 2.353 -1.231 0.677; C -1.709 -0.977 0.892; H -2.649 -0.450 0.663; H -1.801 -2.021 0.553; H -1.598 -0.995 1.989; C -1.513 -0.320 -2.418; C -0.250 -0.217 -2.852; H -1.987 -1.293 -2.254; H -2.122 0.567 -2.216; H 0.218 0.759 -3.019; H 0.359 -1.102 -3.059", "run_times": ["ωB97X-D3(BJ) relaxations of a neutral species, with its vibrations, and its single points in four functionals and with spin–orbit coupling, and its ions at that structure, its Hartree–Fock orbitals and its dipole in small fields, in PySCF (19 atoms): 544 s on 8 vCPUs (AMD EPYC).", "ωB97X-D3(BJ) single points of a neutral and its cation, with the neutral's Hartree–Fock orbitals and G0W0 levels, in PySCF (19 atoms): 126 s on 8 vCPUs (AMD EPYC)."]}